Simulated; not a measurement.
{"material": "amorphous Zr₆₇W₂₈Si₅", "nominal_atomic_percent": {"Si": 5.0, "W": 28.0, "Zr": 67.0}, "how_its_cells_were_made": "The learned potential PET-MAD-S 1.6 cooled 6 melts of about 100 atoms (starting temperature 2600 to 3000 K) at 29 to 33 K/ps, with its pressure corrected to DFT's, to 45% of their starting temperature, and then to 300 K in a few ps. VASP, in r²SCAN at one k-point, without spin, then relaxed each glass's atoms and volume at 0 K. So fast a quench leaves more disorder than a real glass has, and the composition may really crystallise or unmix.", "cell": "Number 5 of 5. One cell's values scatter about the glass's.", "atoms_in_the_cell": {"Si": 5, "W": 28, "Zr": 67}, "structure": {"method": "A learned potential's quench, relaxed in r²SCAN by VASP.", "cubic_cell_side_angstrom": 12.755, "positions_angstrom": {"Si": [[6.18, 7.62, 5.47], [2.79, 5.16, 10.0], [4.23, 9.5, 8.9], [12.34, 8.36, 8.85], [6.36, 0.36, 6.37]], "W": [[11.4, 8.83, 11.33], [4.24, 5.49, 5.76], [3.9, 0.14, 5.72], [2.39, 2.9, 1.88], [11.21, 11.81, 3.64], [12.42, 4.56, 12.63], [10.32, 3.8, 4.24], [10.23, 6.57, 12.1], [4.43, 1.28, 1.2], [4.89, 3.96, 1.12], [3.21, 5.44, 3.16], [3.65, 2.77, 9.21], [5.18, 6.4, 0.5], [8.53, 2.77, 11.12], [2.35, 4.36, 7.41], [10.82, 8.31, 6.7], [11.75, 6.36, 4.79], [0.95, 7.29, 3.31], [1.62, 5.89, 5.39], [4.86, 4.98, 8.43], [12.7, 10.6, 7.78], [7.4, 12.54, 10.4], [3.36, 10.86, 4.43], [10.67, 10.85, 6.28], [7.9, 11.87, 7.87], [10.65, 4.48, 10.77], [2.4, 3.29, 4.69], [10.55, 5.93, 2.44]], "Zr": [[2.15, 12.61, 0.12], [6.79, 9.89, 9.62], [2.58, 10.88, 7.24], [10.55, 0.85, 6.03], [5.6, 10.33, 6.46], [8.01, 4.22, 3.14], [1.85, 1.54, 6.98], [5.89, 6.36, 3.13], [2.6, 7.34, 7.97], [8.7, 7.25, 4.27], [5.95, 12.75, 3.61], [12.03, 1.93, 11.3], [9.66, 5.63, 6.5], [8.26, 8.84, 7.01], [12.4, 0.91, 1.23], [1.62, 9.83, 9.96], [6.15, 8.96, 0.43], [10.16, 10.39, 9.08], [1.68, 9.34, 12.61], [3.39, 8.09, 1.9], [1.15, 10.28, 2.73], [4.84, 12.49, 8.61], [10.25, 3.31, 1.02], [8.71, 10.93, 2.24], [8.9, 7.94, 1.3], [7.85, 4.95, 9.33], [8.14, 2.31, 5.73], [6.84, 2.2, 8.74], [11.33, 10.51, 1.04], [5.11, 3.13, 3.7], [12.41, 5.95, 7.71], [5.36, 4.42, 11.16], [2.65, 0.56, 3.23], [0.49, 6.61, 10.71], [12.45, 1.73, 3.79], [0.28, 4.51, 2.83], [7.43, 7.33, 11.08], [0.65, 8.77, 5.76], [9.92, 7.23, 9.28], [7.87, 5.08, 0.17], [9.67, 0.83, 9.44], [2.06, 0.39, 9.93], [12.5, 3.59, 6.03], [0.51, 3.47, 9.35], [9.61, 0.38, 12.61], [2.33, 5.59, 0.36], [11.02, 9.02, 3.73], [3.58, 8.18, 4.92], [10.29, 3.33, 8.21], [8.31, 11.51, 5.08], [0.63, 12.05, 5.32], [9.34, 1.21, 3.09], [2.42, 2.86, 11.84], [7.17, 2.2, 0.87], [8.9, 10.15, 11.85], [4.36, 10.92, 11.36], [6.63, 12.02, 0.38], [6.89, 4.93, 6.11], [5.87, 7.36, 8.08], [4.04, 7.54, 10.89], [12.26, 0.48, 8.45], [12.18, 11.68, 11.31], [4.75, 2.65, 6.57], [5.03, 1.32, 11.23], [12.42, 7.36, 0.92], [4.11, 11.0, 1.68], [6.27, 9.52, 3.52]]}}, "density": {"method": "The volume that VASP's r²SCAN gave after the learned potential's quench.", "known_error": "Against 31 measured amorphous metals it was 3% high on average, and its root-mean-square error in a change was 9%.", "g_per_cm3": 9.12}, "resistivity": {"method": "Calculated by the Kubo–Greenwood formula, in r²SCAN without spin, by our plane-wave PAW DFT code, at 500 eV on a shifted 3×3×3 mesh. The formula's delta function is broadened to a half-width of 0.1 eV at 1/e of its height. The conductivity is averaged over the axes. The structure is VASP's relaxed one, with no thermal motion, so the temperature enters only by the Fermi function. Spin–orbit coupling, localisation beyond the cell, and a real sample's impurities, voids and surfaces are left out.", "known_error": "It narrowly missed our bar on 93 measured amorphous metals with under 40% of Mn, Fe and Co. It was about 10% low on average, and the root-mean-square error of the logarithm was 26% (32% among films), against 53% for one constant. By a split made afterwards, the 71 that are based on transition metals give 21% against 28%, with 83% of clearly different pairs in the right order, where our bar is 85%. All ten that measure over 300 µΩ cm came out at 0.4 to 0.7 of that. Only one of the 93 held nitrogen, and none was a boride or phosphide of an early transition metal.", "at_300_k_microohm_cm": 159.0, "at_other_broadenings_microohm_cm": {"0.05 eV": 161.0, "0.2 eV": 156.0, "0.4 eV": 147.0}, "notes_on_the_results": {"cautions": ["Among the checked alloys that were calculated at 100 to 200 µΩ cm, one constant did as well as this method (22%), so a small difference from another such alloy may not be real."]}}, "density_of_states": {"method": "Our sums over the same levels, in r²SCAN without spin, by our plane-wave PAW DFT code, each broadened by exp(−x²/s²) with s = 0.15 eV, and counting both spins.", "known_error": "It wasn't checked against measurements. A measured Sommerfeld coefficient is larger than the bare one, by the electrons' coupling to vibrations and spins.", "at_the_fermi_level_per_ev_and_atom": 0.93}, "run_times": ["r²SCAN ground state and Kubo–Greenwood sums in our DFT code (100 atoms): 344 s on 16 vCPUs (AMD EPYC)."]}